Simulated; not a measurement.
{"formula": "Ag2ReCl6", "space_group": "R-3", "property": "dielectric response", "method": {"name": "r²SCAN+rVV10 finite displacements for the vibrations and the Born charges, by forces and Berry phases, and HSE06 perturbation theory for the electronic permittivity, at 0 K, in its magnetic order and averaged over that order's domains", "program": "dft", "known_error": "In our tests of this method on magnetic insulators in which HSE06 gave a value, most of them with a U, the electronic permittivity was typically 5% from the measured one (12 crystals, whose mean errors reached 10%), and the static one typically 7% (15, many measured at room temperature, whose mean errors reached 21%), but no tested crystal was made of layers or chains or had a moment on a 4d or 5d metal."}, "notes": ["The indices and the reflectance, at normal incidence, hold well below the gap and above the vibrations, and the polarisability is by Clausius and Mossotti's relation. A single permittivity is a mean over directions, and the single index and the reflectance follow from the mean electronic permittivity. The principal indices are listed lowest first, and the birefringence is their spread.", "Tensors have x along a and y in the plane of a and b, and a Born tensor is that of the atom at its site's listed position, with a row for each direction of the field.", "The listed frequencies are harmonic, at Γ and transverse, with each degenerate set given once. Stability away from Γ wasn't calculated.", "The values leave out spin–orbit coupling.", "The remaining notes are on the crystal's structure and ground state.", "Without a U, the gap in r²SCAN+rVV10 of a compound with moments on an open d shell can be several times too narrow.", "With spin–orbit coupling a gap in r²SCAN+rVV10 is usually too narrow, so it needn't be nearer the real one than the gap without.", "The magnetic orders were compared without spin–orbit coupling, which is strong on Re, and can change which is lowest.", "r²SCAN+rVV10 can choose the wrong magnetic order, or give one to a crystal that really has none."], "caution": "Some of these results are doubtful; see the notes after them.", "values": {"static_permittivity": null, "electronic_permittivity": 4.14, "ionic_permittivity": null, "refractive_index": 2.03, "principal_refractive_indices": [2.001, 2.051, 2.051], "birefringence": 0.05, "reflectance_below_the_gap": 0.116, "electronic_polarisability_Å3_per_formula_unit": 24.7, "static_permittivity_tensor": null, "electronic_permittivity_tensor": [[4.21, 0, 0], [0, 4.21, 0], [0, 0, 4.0]], "born_charges_e": [{"site": "Ag", "mean": 1.31, "tensor": [[1.31, 0.14, 0], [-0.14, 1.31, 0], [0, 0, 1.3]]}, {"site": "Re", "mean": 4.0, "tensor": [[3.95, -0.76, 0], [0.76, 3.95, 0], [0, 0, 4.11]]}, {"site": "Cl", "mean": -1.1, "tensor": [[-0.77, -0.33, 0.31], [-0.49, -1.42, 0.64], [0.35, 0.57, -1.12]]}], "infrared_active_frequencies_cm-1": [20, 79, 126, 147, 203, 207, 303, 304], "permittivity_that_each_adds": null, "other_optical_frequencies_cm-1": [18, 46, 89, 155, 173, 213, 299, 350], "highest_polar_longitudinal_frequency_cm-1": 333}, "structure": {"cell": {"a": 6.497, "c": 16.615}, "sites": [["Ag", "6c", 0, 0, 0.2372], ["Re", "3a", 0, 0, 0], ["Cl", "18f", 0.0142, 0.399, 0.7485]], "relaxed_in": "r²SCAN+rVV10", "starting_structure": "a measured one from the Crystallography Open Database"}, "ground_state": {"method": "r²SCAN+rVV10", "program": "dft", "energy_above_hull_meV_per_atom": 0, "magnetic_order": "antiferromagnetic"}, "notes_on_the_results": {"notes": ["Those differ slightly, which adds to the error of any difference between the runs, and can by itself fail a check.", "Perturbation theory here doesn't take r²SCAN with spin, so the electronic permittivity is HSE06's, on the same structure. The field's k-mesh was a little too coarse. So HSE06's response is corrected by half of the change that PBEsol+U shows from that mesh to a converged one, since HSE06's electronic permittivity changed by about that share in our tests. Uncorrected, the mean electronic permittivity is 4.08.", "The static permittivity is too unsure to count as a result. A polar vibration, at 20 cm⁻¹, is too near zero to tell whether the crystal would distort, since for such a vibration a real frequency under 20 cm⁻¹ can't be told from an imaginary one. As calculated, the static permittivity would be 6.35 in the plane of a and b and 45.7 along c, with a mean of 19.5. The polar vibrations' mean frequency, weighted by what each adds and taken over inverse squares, is only roughly 21 cm⁻¹.", "The lowest optical vibration's kinetic energy is 100% Ag, and the highest one's 100% Cl.", "Where the gap without exact exchange is narrow or closed, as it is here, HSE06's electronic permittivity can be far off.", "The structure's symmetry forbids piezoelectricity.", "For comparison, the crystal was relaxed again and calculated wholly in PBEsol, with a U of 2.5 eV on Re, without dispersion forces. Its volume there is 1.5% larger. Its gap on the k-mesh is then 1.67 eV. That gives a mean electronic permittivity of 4.93 and no firm static one, with the lowest vibration at 16 cm⁻¹. That relaxation, and any run in PBEsol with phonons or Berry phases, count in this record's times, but not in its values.", "The remaining notes are on the crystal's structure and ground state.", "The crystal's relaxation moved far from the starting structure.", "In its magnetic order, a distortion strains the crystal by up to 0.4% and shifts atoms by up to 0.02 Å, which is averaged out in the structure that is given."]}, "run_times": {"this_property": ["r²SCAN+rVV10 finite-difference Γ-point phonons with their ground state (18 atoms, 36 k-points, spin-polarised): 4.7 min on 16 vCPUs (AMD EPYC).", "r²SCAN+rVV10 single point with Berry-phase polarisation, 28 runs (18 atoms, 100 k-points, spin-polarised): 17 to 44 s each on 16 vCPUs (AMD EPYC), summing to 17 min.", "HSE06 single point (18 atoms, 12 k-points, spin-polarised): 32 s on 16 vCPUs (AMD EPYC).", "HSE06 DFPT permittivity and Born charges with their ground state (18 atoms, 12 k-points, spin-polarised): 19 min on 32 vCPUs (AMD EPYC).", "PBEsol+U single point (18 atoms, 24 k-points, spin-polarised): 19 s on 4 vCPUs (AMD EPYC).", "PBEsol+U single point (18 atoms, 96 k-points, spin-polarised): 16 s on 16 vCPUs (AMD EPYC).", "PBEsol+U single point with band energies, 5 runs (18 atoms, 96 k-points, spin-polarised): from 16 s (bands at 15 k-points) to 35 s (bands at 114 k-points) on 16 vCPUs (AMD EPYC), summing to 2.3 min.", "PBEsol+U DFPT permittivity and Born charges with their ground state (18 atoms, 12 k-points, spin-polarised): 75 s on 16 vCPUs (AMD EPYC).", "PBEsol+U DFPT permittivity and Born charges with their ground state (18 atoms, 36 k-points, further k-points of its own for the field's response, spin-polarised): 65 s on 16 vCPUs (AMD EPYC).", "PBEsol+U relaxation, 2 runs (18 atoms, spin-polarised): 18 s (96 k-points, 2 steps) and 23 s (24 k-points, 11 steps) on 16 vCPUs (AMD EPYC).", "PBEsol+U DFPT Γ-point phonons, permittivity and Born charges with their ground state (18 atoms, 36 k-points, further k-points of its own for the field's response, spin-polarised): 2.4 min on 16 vCPUs (AMD EPYC).", "PBEsol+U DFPT Γ-point phonons with their ground state (18 atoms, 150 k-points, spin-polarised): 6.4 min on 16 vCPUs (AMD EPYC).", "Together these used 20 vCPU-hours."]}}